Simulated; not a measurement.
{"formula": "BaIrO3", "space_group": "Pm-3m", "property": "sound speeds, the Debye temperature, and rough estimates of the thermal conductivity", "method": {"name": "Christoffel's equation for sound, starting from the crystal as relaxed in PBEsol", "program": "dft", "run_in": "PBEsol", "by_quantity": ["Debye temperature, longitudinal speed of sound, transverse speed of sound: PBEsol, from the elastic constants"], "in_general": "The elastic constants, from strained cells in the ground state's own method, give the speeds and the Debye temperature. Cahill's model gives the conductivity of a glass, and Slack's formula a rough one for the crystal, with no scattering calculated and the anharmonicity guessed from Poisson's ratio. In our test on 51 measured crystals, with r²SCAN's elastic constants, Slack's was typically off by a factor of 2.6, either way. The ground state's own program gives the stresses. Our own scripts fit the elastic constants to them, and apply the published formulas."}, "structure": {"cell": {"a": 4}, "sites": [["Ba", "1a", 0, 0, 0], ["Ir", "1b", 0.5, 0.5, 0.5], ["O", "3c", 0, 0.5, 0.5]], "relaxed_in": "PBEsol", "starting_structure": "a calculated one from the Materials Project"}, "values": {"longitudinal_sound_speed_of_a_polycrystal_in_km/s": 5.38, "shear_sound_speed_of_a_polycrystal_in_km/s": 2.73, "Debye_mean_of_the_sound_speeds_in_km/s": 3.06, "highest_sound_speed_in_any_direction_in_km/s": 5.41, "lowest_sound_speed_in_any_direction_in_km/s": 2.65, "acoustic_impedance_of_a_polycrystal_in_MRayl": 52.6, "Debye_temperature_from_the_elastic_constants_in_K": 389, "least_lattice_thermal_conductivity_at_300_K_by_Cahill's_model_in_W/(m_K)": 0.97, "lattice_thermal_conductivity_at_300_K_by_Slack's_formula_in_W/(m_K)": null}, "notes_on_the_results": {"notes": ["Sound, from the elastic constants by the DFT code's PBEsol: in a polycrystal 5.38 km/s lengthwise and 2.73 in shear, from a bulk modulus of 186 GPa, a shear modulus of 72.9 GPa and a density of 9.80 g/cm³. Its acoustic impedance is 52.6 MRayl.", "The three waves' speeds in km/s are 5.32, 2.78 and 2.78 along a. Over all directions they range from 2.65 to 5.41.", "Debye temperature: 389 K, from a mean speed of 3.06 km/s, which is over the single crystal's directions and weights the slowest waves most.", "Cahill's model gives 0.97 W/(m K) at 300 K for the conductivity that its lattice would have as a glass, which is roughly the least that it could have.", "In PBEsol it is a metal, whose electrons carry and scatter heat, so Slack's estimate is left out."]}, "run_times": {"this_calculation": ["PBEsol relaxation in a fixed cell for the elastic constants, 2 runs (5 atoms, 17×17×17 k-mesh, 1 step): 9 to 10 s each on 16 vCPUs (Intel Xeon)."]}}